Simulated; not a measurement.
{"formula": "Ti3Ni4Al", "space_group": "P4/mmm", "property": "Bader charges", "method": {"name": "r²SCAN, with Bader's analysis of the density", "program": "our DFT code", "known_error": "In our tests on over 100 crystals, our DFT code's and VASP's mean charges of an element differed by 0.01 e in the median, and by about 0.3 e at most, in perchlorates, where our DFT code's match a calculation with all the electrons."}, "notes": ["A Bader charge is not an oxidation state: in a salt it's usually smaller, and in an alloy it also counts how the atoms share the space.", "Our own script averages the atoms' charges, and gives any maximum of the density on a bond between two like atoms of a non-metal or metalloid to those atoms.", "Electrons between the atoms, as in an electride, count as an atom's unless the density has a maximum there."], "caution": "The crystal's structure or ground state is in some doubt; see the notes after the results.", "values": {"mean_charges_e": {"Ti": 1.37, "Ni": -1.38, "Al": 1.41}, "mean_basin_volumes_Å3": {"Ti": 9.7, "Ni": 16.6, "Al": 8.2}}, "structure": {"cell": {"a": 4.203, "c": 5.885}, "sites": [["Ti", "1a", 0, 0, 0], ["Ti", "1b", 0, 0, 0.5], ["Ti", "1c", 0.5, 0.5, 0], ["Ni", "4i", 0, 0.5, 0.2473], ["Al", "1d", 0.5, 0.5, 0.5]], "relaxed_in": "r²SCAN", "starting_structure": "a calculated one from the Alexandria database"}, "ground_state": {"method": "r²SCAN", "program": "our DFT code", "energy_above_hull_meV_per_atom": 70, "magnetic_order": "none"}, "notes_on_the_results": {"notes": ["The remaining notes are on the crystal's structure and ground state.", "Started from a learned potential's guess instead, DFT relaxes the crystal into another form, with space group P4/mmm and 12.94 Å³ per atom, which is 15 meV per atom lower, and which the energy above the hull doesn't count."]}, "run_times": {"this_property": ["Our DFT code, r²SCAN single point with Bader charges (8 atoms, 864 k-points): 57 s on 4 vCPUs (Intel Xeon)."]}}